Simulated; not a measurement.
{"formula": "Ba2InIrO6", "space_group": "C2/m", "property": "magnetic ordering temperature, exchange couplings and magnons", "method": {"name": "r²SCAN fit to collinear orders' energies, with a classical Monte Carlo", "program": "The DFT code and UppASD 6.0.2", "known_error": "On insulators in our tests, it came within a quarter of the measured ordering temperature for 8 of 17, and was mostly too high."}, "notes": ["The couplings are from the energies of collinear orders, with the relaxed crystal held. 19 runs were made, in cells of up to 120 atoms. The k-meshes have 12 to 25 points.", "The Curie–Weiss temperature is much rougher than an ordering temperature, and can have the wrong sign where couplings compete.", "A coupling's neighbours are the number of such pairs that an atom of its first site has, on average.", "With the same couplings, quantum spins S would have mean-field and Curie–Weiss temperatures (S + 1)/S times as large as these classical ones.", "An element's sites are numbered as they come in the structure.", "The values leave out spin–orbit coupling.", "The remaining notes are on the crystal's structure and ground state.", "A real form can lie above another if it is made at high pressure or temperature. DFT can also misrank two forms, as r²SCAN puts rutile above anatase, and hcp Co above bcc.", "With spin–orbit coupling a gap in r²SCAN is usually too narrow, so it needn't be nearer the real one than the gap without.", "The magnetic orders were compared without spin–orbit coupling, which is strong on Ir, and can change which is lowest.", "r²SCAN can choose the wrong magnetic order, or give one to a crystal that really has none."], "caution": "Some of these results are doubtful; see the notes after them.", "values": {"curie_temperature_K": 32, "mean_field_temperature_K": 54, "curie_weiss_temperature_K": 53, "model_keeps_the_order": true, "magnon_bandwidth_meV": 30, "spin_wave_stiffness_meV_Å2": 28, "exchange_stiffness_pJ_per_m": 0.16, "mean_spins_with_what_they_induce_μB": {"Ir1": 2.0, "Ir2": 2.0}, "chief_couplings": [{"pair": "Ir2–Ir2", "distance_Å": 5.73, "neighbours": 3, "J_meV": 3.67}, {"pair": "Ir2–Ir2", "distance_Å": 5.87, "neighbours": 4, "J_meV": 0.63}, {"pair": "Ir2–Ir2", "distance_Å": 8.19, "neighbours": 2, "J_meV": -1.19}, {"pair": "Ir2–Ir2", "distance_Å": 8.22, "neighbours": 1, "J_meV": -1.08}, {"pair": "Ir1–Ir1", "distance_Å": 5.86, "neighbours": 2, "J_meV": -3.04}, {"pair": "Ir1–Ir1", "distance_Å": 5.86, "neighbours": 4, "J_meV": 1.59}, {"pair": "Ir1–Ir2", "distance_Å": 6.0, "neighbours": 4, "J_meV": 2.26}, {"pair": "Ir1–Ir2", "distance_Å": 6.05, "neighbours": 2, "J_meV": 0.73}]}, "structure": {"cell": {"a": 10.168, "b": 5.856, "c": 14.576, "beta": 90.34}, "sites": [["Ba", "4i", 0.0037, 0, 0.758], ["Ba", "4i", 0.3327, 0, 0.9084], ["Ba", "4i", 0.3412, 0, 0.5999], ["In", "2a", 0, 0, 0], ["In", "4i", 0.325, 0, 0.3513], ["Ir", "2c", 0, 0, 0.5], ["Ir", "4i", 0.3354, 0, 0.1587], ["O", "4i", 0.1304, 0, 0.3994], ["O", "4i", 0.1779, 0, 0.0791], ["O", "4i", 0.4843, 0, 0.2491], ["O", "8j", 0.0796, 0.2578, 0.9131], ["O", "8j", 0.102, 0.2384, 0.5626], ["O", "8j", 0.2434, 0.2682, 0.7597]], "relaxed_in": "r²SCAN", "starting_structure": "a measured one from the Crystallography Open Database"}, "ground_state": {"method": "r²SCAN", "program": "dft", "energy_above_hull_meV_per_atom": 16, "magnetic_order": "ferromagnetic"}, "notes_on_the_results": {"notes": ["They are fitted to E = −Σ J e·e over pairs of unit vectors, so a positive J favours parallel spins. There are 12 couplings, out to 8.4 Å, which take in those of longer bonds. Of the couplings, 3 are too small to tell from none, and taken as none. The fit misses the energies by 0.21 meV per spin, where those energies span 13 meV per spin. So large a misfit could hide weak couplings that matter, so the results are rough.", "All of one atom's couplings add up to: Ir1 +10.8, Ir2 +15.3 meV.", "In the model this order is stable against every small turn, so no spiral, canting or other order lies lower.", "The magnons are from linear spin-wave theory without anisotropy. Their stiffness is the geometric mean of three principal values that run from 3.1 to 140 meV Å².", "The remaining notes are on the crystal's structure and ground state.", "The crystal's relaxation began in space group P-3m1 with 30 atoms in the primitive cell, and didn't keep that symmetry.", "The crystal lies 16 meV per atom above another structure of this formula, one from Alexandria in space group Fm-3m.", "Without a U, the gap in r²SCAN of a compound with moments on an open d shell can be several times too narrow.", "By the formula's charges, its Ir has four 5d electrons, and in an octahedron spin–orbit coupling usually leaves such an ion with no moment (J = 0). So the real crystal may well have no moments on Ir, and no order of them. In our tests K₂OsBr₆ and Ba₂YIrO₆ kept their moments even with the coupling, though both are really non-magnetic (Warzanowski et al., doi:10.1103/PhysRevB.108.125120, 2023; and Hammerath et al., arXiv:1707.06027, 2017)."]}, "run_times": {"this_property": ["r²SCAN single point, 19 runs (spin-polarised): from 79 s (60 atoms, 25 k-points) to 7.7 min (120 atoms, 12 k-points) on 16 vCPUs, summing to 76 min.", "UppASD, classical Heisenberg Monte Carlo temperature scan with the model's ground state and spin waves (6 spins and 38 couplings per cell, supercells of some thousands of spins): 22 s on 16 vCPUs (AMD EPYC).", "Together these used 20 vCPU-hours."]}}